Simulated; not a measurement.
{"formula": "FeRuIr2", "space_group": "I4/mmm", "property": "Mössbauer parameters", "of": {"nucleus": "193Ir"}, "method": {"name": "r²SCAN", "program": "dft", "known_error": "These runs use the DFT code's usual PAW data, as the ground state did."}, "notes": ["The hyperfine field rests on the calculated magnetic order, leaves out its orbital and dipolar parts, which can be as large, and isn't given as a value. It has hardly been tested at this nucleus, and may be several times off.", "Spin–orbit coupling is left out, which can move the gradients at and beside Ir. In our tests it moved some heavy elements' by next to nothing, and Bi's in Bi₂Se₃ by over half.", "The gradients are those of the magnetic state, whose order, uneven filling of the orbitals or slight distortion can give a site a gradient or an asymmetry that the structure's symmetry forbids.", "A range runs over a site's atoms, which the magnetic state makes differ.", "The remaining notes are on the crystal's structure and ground state.", "r²SCAN puts the magnetic metals Cr, Fe and Co too low in energy beside many of their compounds, so one that has been made can seem unstable, most of all where that element is among its competing phases.", "r²SCAN can give a metal moments that are too large, or that the real one lacks, and can choose the wrong order."], "caution": "The crystal's structure or ground state is in some doubt; see the notes after the results.", "structure": {"cell": {"a": 3.776, "c": 7.615}, "sites": [["Fe", "2a", 0, 0, 0], ["Ru", "2b", 0, 0, 0.5], ["Ir", "4d", 0, 0.5, 0.25]], "relaxed_in": "r²SCAN", "starting_structure": "a calculated one from the Alexandria database"}, "values": {"sites": {"Ir": {"isomer_shift_mm_per_s": {"from": 0.74, "to": 0.77}, "quadrupole_splitting_mm_per_s": {"from": 0.47, "to": 0.68}, "Vzz_1e21_V_per_m2": {"from": 3.01, "to": 4.42}, "asymmetry": {"from": 0.14, "to": 0.2}, "Vzz_axis": "at 87° to its shortest bond (to Ir)", "contact_hyperfine_field_T": null}}}, "ground_state": {"method": "r²SCAN", "program": "dft", "energy_above_hull_meV_per_atom": 71, "magnetic_order": "antiferromagnetic"}, "notes_on_the_results": {"notes": ["The parameters are for atoms at rest. Velocities are for the γ ray of 73 keV. The splitting has the sign of eQVzz, for the ground level's tabulated quadrupole moment Q of +751 mb (Stone, IAEA, INDC(NDS)-0833, 2021).", "At Ir the calculation gives a contact hyperfine field of size 19.5 to 39.6 T.", "By Löwdin's projections in the DFT code, Ir's d orbitals hold 7.93 electrons, and dxy + dx²−y² − (dxz + dyz)/2 − dz² is −0.05, with z along the axis of Vzz. These counts move charge from anions to cations, so they compare only between sites with like neighbours, and to about 0.03 electron. A positive imbalance makes Vzz more positive, but uneven p orbitals, which aren't counted, often outweigh it.", "The isomer shift is against Ir metal, from the density at the nucleus by a straight line that is fitted to the measured shifts of 7 sites. So few sites make the known error itself unsure, and five of them are complex ions, which we calculated in salts of our own choice.", "The remaining notes are on the crystal's structure and ground state.", "A non-collinear magnetic order, of which none was calculated, is likely to be lower."]}, "run_times": {"this_property": ["r²SCAN single point with electric field gradients (16 atoms, 960 k-points, spin-polarised): 8.2 min on 16 vCPUs (Intel Xeon).", "r²SCAN single point with electric field gradients on a coarser k-mesh as a check (16 atoms, 432 k-points, spin-polarised): 2.6 min on 16 vCPUs (Intel Xeon).", "r²SCAN single point (16 atoms, 1,200 k-points, spin-polarised): 4.2 min on 16 vCPUs (Intel Xeon).", "Together these used 4.0 vCPU-hours."]}}